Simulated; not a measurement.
{"formula": "C34H42Si4", "space_group": "P-1", "property": "spin–orbit splittings at the band edges", "method": {"name": "r²SCAN with spin–orbit coupling", "program": "dft", "known_error": "In our tests on 11 semiconductors with no atom heavier than tellurium, r²SCAN's split-off energies were typically 5% under the measured ones (in Carrier and Wei, arXiv:cond-mat/0403409), while its gaps are usually too narrow, and its spin splittings have had only one test against measurement (Sakano et al., arXiv:1205.3005)."}, "notes": ["The bands, and so the gap, were made self-consistent with spin–orbit coupling, with no atom moved.", "The crystal has an inversion, which with time reversal keeps every level twofold, so no band's spins are split.", "Coordinates of k are in the reciprocal axes of the conventional cell."], "caution": "The crystal's structure or ground state is in some doubt; see the notes after the results.", "structure": {"cell": {"a": 5.644, "b": 11.082, "c": 13.824, "alpha": 99.89, "beta": 93.33, "gamma": 103.6}, "sites": [["Si", "2i", 0.1702, 0.1129, 0.2162], ["Si", "2i", 0.1962, 0.696, 0.3873], ["C", "2i", 0.0158, 0.4057, 0.0563], ["C", "2i", 0.0156, 0.3258, 0.7234], ["C", "2i", 0.0048, 0.7007, 0.4932], ["C", "2i", 0.0389, 0.311, 0.1099], ["C", "2i", 0.0878, 0.9742, 0.7244], ["C", "2i", 0.0732, 0.2298, 0.1546], ["C", "2i", 0.1965, 0.6096, 0.0085], ["C", "2i", 0.182, 0.341, 0.7881], ["C", "2i", 0.2124, 0.515, 0.0656], ["C", "2i", 0.2696, -0.0019, 0.1214], ["C", "2i", 0.3413, 0.5604, 0.3825], ["C", "2i", 0.3978, 0.7167, 0.0182], ["C", "2i", 0.3856, 0.3594, 0.8584], ["C", "2i", 0.3998, 0.2674, 0.9176], ["C", "2i", 0.4242, 0.5332, 0.1309], ["C", "2i", 0.4322, 0.201, 0.3102], ["C", "2i", 0.4334, 0.8476, 0.3973], ["H", "2i", -0.0827, 0.7794, 0.4986], ["H", "2i", 0.0417, 0.057, 0.7028], ["H", "2i", 0.1396, 0.3866, 0.5165], ["H", "2i", 0.127, 0.9152, 0.6587], ["H", "2i", 0.1323, 0.9589, 0.0577], ["H", "2i", 0.2105, 0.4704, 0.3517], ["H", "2i", 0.1159, 0.7105, 0.5628], ["H", "2i", 0.2558, 0.0079, 0.7749], ["H", "2i", 0.2466, 0.1855, 0.9113], ["H", "2i", 0.2987, 0.9187, 0.1538], ["H", "2i", 0.4977, 0.5708, 0.3391], ["H", "2i", 0.4079, 0.5572, 0.4577], ["H", "2i", 0.387, 0.7864, 0.9731], ["H", "2i", 0.3798, 0.2738, 0.3624], ["H", "2i", 0.4412, 0.0416, 0.0943], ["H", "2i", 0.3505, 0.9278, 0.4008], ["H", "2i", 0.436, 0.4615, 0.1739], ["H", "2i", 0.4389, 0.1346, 0.5363], ["H", "2i", 0.4113, 0.7533, 0.7249], ["H", "2i", 0.492, 0.1361, 0.3518], ["H", "2i", 0.5395, 0.8445, 0.3337]], "relaxed_in": "r²SCAN+rVV10", "starting_structure": "a measured one from the Crystallography Open Database"}, "values": {"r²SCAN_gap_without_the_coupling_eV": 1.3, "r²SCAN_gap_with_the_coupling_eV": 1.3, "valence_top_at": "zone-boundary point k = (0, 0.5, 0)", "conduction_bottom_at": "zone-boundary point k = (0.5, −0.5, 0)", "valence_spin_splitting_meV": 0, "valence_spin_splitting_coefficient_α_eV_Å": 0, "conduction_spin_splitting_meV": 0, "conduction_spin_splitting_coefficient_α_eV_Å": 0}, "ground_state": {"method": "r²SCAN+rVV10", "program": "dft", "energy_above_hull_meV_per_atom": 175, "magnetic_order": "none"}, "notes_on_the_results": {"notes": ["Without the coupling, neither edge is a threefold level that lies clear of the other bands, so no split-off energy is given.", "The remaining notes are on the crystal's structure and ground state.", "The crystal's relaxation moved far from the starting structure.", "Its volume ends 10% smaller and its cell's a ends 7% shorter than in the measured structure from which it began. The calculation leaves out thermal and zero-point expansion.", "In our tests on crystals of molecules, so narrow a gap in r²SCAN+rVV10 was typically 25 to 40% narrower than HSE06's, which may itself be too narrow."]}, "run_times": {"this_property": ["r²SCAN single point, 2 runs (80 atoms): 5 s (16 k-points) and 58 s (56 k-points) on 16 vCPUs.", "r²SCAN single point with band energies, 2 runs (80 atoms, 16 k-points): 22 s (bands at 86 k-points) and 36 s (bands at 52 k-points) on 16 vCPUs.", "r²SCAN+SOC single point with band energies (80 atoms, 16 k-points, with a search for the band edges over many further k-points): 26 s on 16 vCPUs (AMD EPYC).", "Together these used 39 vCPU-minutes."]}}